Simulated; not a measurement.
{"film": "silicon-rich hydrogenated amorphous silicon nitride (SiN:H) with 13% H", "guest": "Co", "charge": "+1", "method": "Plane-wave PAW DFT in our DFT code, at Γ, in fixed periodic cells with one added atom of the guest. Many starts were proposed by a learned potential, and r²SCAN found every structure here, with a cutoff of 330 eV, coarse grids and a held total spin. Energies are single points at those structures, with a free spin and the program's search for lower electronic states, in r²SCAN, r²SCAN+rVV10 and PBEsol at 570 eV, and in HSE06 and DD-PBE0 at 510 eV. (The cutoffs are smooth, and the program's warnings quote their upper ends, 10% higher.) Another method may prefer another site, spin or path than r²SCAN's. DD-PBE0 is PBE0 with 1/ε∞ of exact exchange, here 0.25. A full shell with a wide gap was tested for a magnetic state only in r²SCAN. There is no spin–orbit coupling, and no thermal or zero-point term. A cell's highest filled and lowest empty Kohn–Sham levels are given where they lie at the guest, shifted for its images, which can put them outside the gap.", "cells": "The film is modelled by 5 periodic cells, with no surface, which were chosen from 12 for a low energy and a wide gap. Each was built from chosen groups, with no dangling bond, by Wooten, Winer and Weaire's bond switching on our own rough springs, at a chosen 2.6 g/cm³, so its chemistry is assumed, and a deposited film has more defects. The learned potential PET-MAD-S 1.6 then relaxed each, with or without a brief anneal, and kept whichever of 50 or more local disturbances lowered it, and r²SCAN+rVV10 relaxed it to zero stress. This record uses 2 of them.", "check_against_measurements": "This film and charge haven't been checked. In the method's main check, which it missed, singly charged ions' barriers in SiO₂ and As₂Se₃ were about a quarter too low. Six looser comparisons were from 56% too low to 31% too high, and four disputed or doubtful measurements were missed by factors of 2 to 9.", "known_errors": "Cells' barriers scatter by a median 21% of their mean. A missed chain leaves a barrier too high, and a missed site too low. Searched twice as hard from another seed, 11 barriers under 2.8 eV moved by a mean of 7% (37% at worst). Higher ones are usually too high: 11 moved by a mean of 12% (39% at worst), mostly downwards. The RPA, at r²SCAN's structures, differed from 113 full shells' barriers by a mean of 4%, and VASP's r²SCAN from 14 barriers by 1%. In cells four times as large, 9 barriers at charge +1 moved by a mean of 1.4%, and 3 other saddles weren't found again. Real films have rarer and deeper traps, and other defects, than a few small cells do.", "film_alone": {"atoms_in_a_cell": {"Si": 52, "N": 56, "H": 16}, "density_g_per_cm3": 2.63, "r²SCAN_permittivity_at_Γ_as_a_median_of_three_cells": {"static": 7.06, "optical": 4.07}, "gap_at_Γ_eV": {"r²SCAN": 2.62, "r²SCAN+rVV10": 2.59, "PBEsol": 2.21, "HSE06": 3.29, "DD-PBE0": 4.03}, "flaws_summed_over_these_cells": {"Si with 3 bonds": 2}}, "definitions": "A cell's barrier is the highest top on the lowest chain of hops found that takes the guest from its lowest site to a site at least 10 Å away, and counts from the lowest site. The search, in r²SCAN, pulled the guest from the low sites in many directions, ran elastic bands between some of them, converged the saddles that mattered, and relaxed to both sides of each. The other methods were run only at the first site and r²SCAN's one or two highest tops, so they can miss their own highest. It's that atom's own barrier, with no field and no other defect. The charge is the whole cell's, and the barrier has no correction for its images. The film's strain energy is that of its atoms as they stand, with the guest taken away, over the untouched film. Its lasting change compares the last site with the first, each emptied and relaxed. Two of the film's atoms count as bonded up to 0.33 Å over their covalent radii's sum, unless both are Si, Ge, B or P and they share two or more N, O or C neighbours. A bond is listed as broken or made only if their distance also changes by over 0.5 Å, and a metal's contacts with metals, Si or Ge aren't listed.", "this_charge's_mean_energy_over_the_stablest_at_mid-gap_eV": {"r²SCAN": 0.58, "HSE06": 0.24}, "mean_barrier_eV": {"r²SCAN": 2.31, "r²SCAN+rVV10": 2.28, "PBEsol": 2.52, "HSE06": 2.11, "DD-PBE0": 2.12}, "methods_spread_percent_of_r²SCAN's": 18, "methods_agree_on_the_cells'_order": true, "rates": {"about": "log₁₀ of the rate a second of such a move, from each method's mean barrier, with an assumed prefactor of 10¹³ a second, no field, and the film and the charge unchanged. An error of 0.2 eV is 1.5 powers of ten at 400 °C.", "100 °C": {"r²SCAN": -18.2, "r²SCAN+rVV10": -17.8, "PBEsol": -21.0, "HSE06": -15.5, "DD-PBE0": -15.6, "r²SCAN's_slowest_and_fastest_cells": [-30.7, -5.8]}, "400 °C": {"r²SCAN": -4.3, "r²SCAN+rVV10": -4.1, "PBEsol": -5.9, "HSE06": -2.8, "DD-PBE0": -2.9, "r²SCAN's_slowest_and_fastest_cells": [-11.2, 2.6]}}, "by_cell": {"cell 1": {"search": "5 paths that a learned potential proposed, 196 pulls and 16 bands met 109 sites and 25 converged saddles, in 7,910 force calls, of which the last 4,095 gained little or nothing.", "barrier_eV": {"r²SCAN": 1.39, "r²SCAN+rVV10": 1.39, "PBEsol": 1.63, "HSE06": 1.21, "DD-PBE0": 1.22}, "r²SCAN": {"lowest_site": {"film's_bonds_changed": "none", "neighbours_Å": "H 1.74, N 2.19, Si 2.34", "cell's_moment_μB": 2.0, "guest's_Hirshfeld_moment_μB": 1.83, "lowest_empty_level": {"over_the_film's_valence_edge_eV": 1.46, "share_on_the_guest": 0.85}, "film's_strain_energy_eV": 0.86, "atoms_within_3.6_Å_of_the_guest_xyz": "H 0.08 -1.74 0.00; N -0.45 1.98 -0.83; Si 0.79 -1.59 1.45; Si 0.64 0.94 2.05; N -2.53 0.61 0.29; Si -2.05 2.26 -0.05; N -0.87 0.48 2.90; Si 0.90 2.93 -0.17; Si -2.35 -0.02 1.99; N 0.62 2.67 1.53; N -2.29 -1.70 1.57; Si -3.25 -0.44 -0.96; N -2.26 -0.92 -2.41; N 2.34 2.30 -1.05; N 2.41 -2.13 1.39; Si -0.54 2.38 -2.56"}, "highest_top": {"distance_from_the_lowest_site_Å": 4.1, "film's_bonds_changed_since_then": "none", "neighbours_Å": "N 2.14, N 2.15, Si 2.46", "cell's_moment_μB": 2.0, "guest's_Hirshfeld_moment_μB": 1.92, "highest_filled_level": {"over_the_film's_valence_edge_eV": -0.3, "share_on_the_guest": 0.67}, "film's_strain_energy_eV": 0.31, "atoms_within_3.6_Å_of_the_guest_xyz": "N 0.46 -2.07 -0.28; N -1.67 -0.66 -1.19; H 0.56 -1.18 2.08; Si -2.39 0.56 -0.08; H 1.32 1.99 -0.94; Si -1.33 -2.33 -0.62; Si 1.16 -1.72 -1.92; N -2.39 -0.28 1.49; N -1.82 2.19 0.29; N 1.07 -0.21 -2.81; H 1.67 0.56 -2.55; H 0.67 1.09 2.92; Si 1.44 -3.25 0.57"}, "hops": [{"top_eV": 1.02, "neighbours_at_the_top_Å": "H 1.70, N 2.20, N 2.32, Si 2.42, N 2.56", "next_site_eV": 0.42, "neighbours_there_Å": "H 1.55, N 2.02, N 2.31", "guest_moves_Å": 4.3, "film's_largest_move_Å": 0.6, "lesser_sites_passed": 3}, {"top_eV": 1.39, "neighbours_at_the_top_Å": "N 2.14, N 2.15, Si 2.46", "next_site_eV": 0.09, "neighbours_there_Å": "N 2.06, N 2.10, N 2.25, N 2.26, Si 2.43", "guest_moves_Å": 4.6, "film's_largest_move_Å": 2.1, "lesser_sites_passed": 3}, {"top_eV": 1.25, "top_is": "the highest point of a pull or a band, as no saddle converged", "neighbours_at_the_top_Å": "N 2.01, N 2.05, N 2.25, Si 2.46", "next_site_eV": 1.01, "neighbours_there_Å": "N 2.05, N 2.10, N 2.25, N 2.40, Si 2.51", "guest_moves_Å": 2.9, "film's_largest_move_Å": 3.2}, {"top_eV": 1.32, "neighbours_at_the_top_Å": "N 2.04, N 2.29, N 2.44, Si 2.44, N 2.52", "next_site_eV": 0.97, "neighbours_there_Å": "H 1.82, N 2.10, N 2.14", "guest_moves_Å": 2.3, "film's_largest_move_Å": 1.4, "lesser_sites_passed": 1}, {"top_eV": 1.25, "neighbours_at_the_top_Å": "H 1.66, N 2.14, N 2.21", "next_site_eV": 1.07, "neighbours_there_Å": "H 1.62, N 2.22, N 2.22, N 2.23, Si 2.34", "guest_moves_Å": 1.5, "film's_largest_move_Å": 0.4}, {"top_eV": 1.24, "neighbours_at_the_top_Å": "H 1.58, N 2.10, N 2.56", "next_site_eV": 0.74, "neighbours_there_Å": "H 1.74, N 2.14, N 2.15", "guest_moves_Å": 2.7, "film's_largest_move_Å": 0.2, "lesser_sites_passed": 1}], "film's_bonds_changed_at_the_end": "none", "lasting_change_in_the_film_eV": 0.04}}, "cell 2": {"search": "10 paths that a learned potential proposed, 834 pulls (195 of them drawing together atoms of the film that had lost a bond) and 20 bands met 253 sites and 63 converged saddles, in 27,655 force calls, of which the last 14,513 gained little or nothing.", "barrier_eV": {"r²SCAN": 3.23, "r²SCAN+rVV10": 3.18, "PBEsol": 3.41, "HSE06": 3.01, "DD-PBE0": 3.03}, "r²SCAN": {"lowest_site": {"film's_bonds_changed": {"broken": {"Si–Si": 1, "Si–N": 1, "Si–H": 1}, "made": {"N–H": 1}}, "neighbours_Å": "H 1.60, N 2.04, Si 2.07, Si 2.25, Si 2.27, Si 2.28, Si 2.51", "cell's_moment_μB": 0, "lowest_empty_level": {"over_the_film's_valence_edge_eV": 1.29, "share_on_the_guest": 0.35}, "film's_strain_energy_eV": 2.83, "atoms_within_3.6_Å_of_the_guest_xyz": "H -1.25 0.19 -0.98; N 1.03 1.25 -1.24; Si 1.27 -1.52 0.63; Si -1.09 -1.29 1.49; Si 1.68 1.47 0.41; Si -0.80 1.66 1.34; H 0.36 2.02 -1.31; Si 0.10 -2.04 -1.46; Si -2.26 -0.99 -0.52; N 0.16 -2.54 1.47; N 0.76 2.52 1.42; H -1.68 2.44 0.41; Si 1.04 0.49 -2.88; N 0.50 -1.17 -2.90; N -1.65 -2.36 -1.40"}, "highest_top": {"distance_from_the_lowest_site_Å": 5.3, "film's_bonds_changed_since_then": {"broken": {"Si–H": 1}, "made": {"Si–Si": 2}}, "neighbours_Å": "H 1.43, H 1.51, Si 2.35", "cell's_moment_μB": 0.0, "guest's_Hirshfeld_moment_μB": 0.32, "lowest_empty_level": {"over_the_film's_valence_edge_eV": 0.33, "share_on_the_guest": 0.45}, "film's_strain_energy_eV": 3.29, "atoms_within_3.6_Å_of_the_guest_xyz": "H 1.01 -0.78 -0.63; H 1.22 0.69 0.57; Si 0.13 1.24 -1.99; Si 1.38 0.24 2.20; H -0.70 -2.46 -0.64; N -2.72 -0.96 0.08; N -1.50 -0.45 2.63; N -0.46 -0.01 -3.11; N 1.20 -1.38 2.71; Si -2.13 -2.56 -0.27; Si -1.18 3.05 -0.98; N 0.48 1.38 3.09; N -2.61 2.27 -0.43; Si -3.04 -0.69 1.80"}, "hops": [{"top_eV": 3.07, "neighbours_at_the_top_Å": "N 2.08, Si 2.09, Si 2.16, Si 2.18, Si 2.25", "next_site_eV": 1.56, "neighbours_there_Å": "H 1.94, Si 2.20, Si 2.21, Si 2.23, Si 2.33, N 2.35", "guest_moves_Å": 2.2, "film's_largest_move_Å": 0.8, "lesser_sites_passed": 1}, {"top_eV": 2.35, "neighbours_at_the_top_Å": "H 1.53, H 1.85, N 1.92", "next_site_eV": 2.78, "neighbours_there_Å": "H 1.43, H 1.90, N 2.04, H 2.07, Si 2.12", "guest_moves_Å": 2.4, "film's_largest_move_Å": 1.1}, {"top_eV": 3.23, "neighbours_at_the_top_Å": "H 1.43, H 1.51, Si 2.35", "next_site_eV": 1.94, "neighbours_there_Å": "H 1.45, H 1.51, N 2.28, Si 2.29, N 2.44", "guest_moves_Å": 2.4, "film's_largest_move_Å": 2.9, "lesser_sites_passed": 2}, {"top_eV": 2.77, "neighbours_at_the_top_Å": "N 2.01, Si 2.08, N 2.18, Si 2.18, N 2.21, Si 2.43", "next_site_eV": 2.23, "neighbours_there_Å": "Si 2.08, Si 2.10, Si 2.10, N 2.23, N 2.33, N 2.38", "guest_moves_Å": 2.6, "film's_largest_move_Å": 1.9, "lesser_sites_passed": 2}, {"top_eV": 2.64, "neighbours_at_the_top_Å": "Si 2.07, Si 2.08, H 2.11, N 2.15, Si 2.17, N 2.32", "next_site_eV": 2.24, "neighbours_there_Å": "H 1.53, Si 2.06, Si 2.08, N 2.13, Si 2.33, N 2.33", "guest_moves_Å": 0.7, "film's_largest_move_Å": 1.4}, {"top_eV": 2.46, "neighbours_at_the_top_Å": "H 1.45, N 1.98, Si 2.03, Si 2.07, Si 2.72", "next_site_eV": 2.18, "neighbours_there_Å": "H 1.43, N 2.00, N 2.02, Si 2.06, Si 2.24, N 2.32, Si 2.77", "guest_moves_Å": 1.5, "film's_largest_move_Å": 1.1, "lesser_sites_passed": 2}], "film's_bonds_changed_at_the_end": {"made": {"Si–Si": 2}}, "lasting_change_in_the_film_eV": 0.0}}}, "doubts": ["Some of these results are doubtful; see the notes after them."], "notes_on_the_results": {"doubts": ["At the highest top in cell 2, the state in HSE06 and DD-PBE0 has a moment of about 2 μB, but the structure was found with 0."]}, "run_times": ["further relaxations at one charge, in r²SCAN at the searches' cutoff, in our DFT code, 2 runs (125 atoms): 119 to 168 s each on one H100.", "a stretch of the search for hops, in r²SCAN at the searches' cutoff, in our DFT code, 5 runs (125 atoms): 433 to 1,675 s each on one H100.", "searches for saddles and their ends with a learned potential, and not DFT, 4 runs (125 atoms): 385 to 460 s each on one shared H100.", "saddles from proposed paths, in r²SCAN at the searches' cutoff, in our DFT code, 2 runs (125 atoms): 208 to 302 s each on one H100.", "bands that could complete a lower chain, in r²SCAN at the searches' cutoff, in our DFT code, 2 runs (125 atoms): 82 to 118 s each on one H100.", "single points in r²SCAN, with the search for lower states, in our DFT code, 8 runs (124 to 125 atoms): 43 to 2,141 s each on 8 vCPUs (AMD EPYC, AMD EPYC 9755, Intel Xeon).", "single points in r²SCAN, then r²SCAN+rVV10, then PBEsol, with the search for lower states, in our DFT code, 6 runs (125 atoms): 241 to 1,031 s each on 8 vCPUs (AMD EPYC, Intel Xeon).", "single points in HSE06, then DD-PBE0, with the search for lower states, in our DFT code, 6 runs (125 atoms): 29 to 48 s each on one H100.", "relaxations of the film with the guest taken out, in r²SCAN at the searches' cutoff, in our DFT code, 2 runs (124 atoms): 424 to 429 s each on 4 vCPUs (Intel Xeon)."]}